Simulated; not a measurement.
{"formula": "C12H10Cl2N2O6", "space_group": "P-1", "property": "band gap under pressure", "method": {"name": "r²SCAN+rVV10, from cells of slightly less and more volume with the shape and atoms relaxed, at 0 K", "program": "dft", "known_error": "In our tests of r²SCAN on nine mostly stiff crystals without moments, the gap's dE/d ln V was on average 1.0 eV from the measured one and its dE/dP 7 meV per GPa, though a soft crystal's error per GPa can be many times that."}, "notes": ["Its molecules, chains or layers are only weakly bound to one another, so the modulus, and any slope per GPa, is rough.", "The remaining notes are on the crystal's structure and ground state.", "In a crystal of molecules, the gap in r²SCAN+rVV10 was typically 35 to 45% narrower than by G₀W₀ in our tests."], "values": {"gap_slope_with_pressure_meV_per_GPa": -70.9, "gap_slope_with_log_volume_eV": 1.32, "least_direct_gap_slope_with_log_volume_eV": 1.31, "hydrostatic_bulk_modulus_GPa": 18.6}, "structure": {"cell": {"a": 6.545, "b": 6.97, "c": 6.902, "alpha": 101.74, "beta": 96.18, "gamma": 92.39}, "sites": [["C", "2i", 0.054, 0.3336, 0.0654], ["C", "2i", 0.1088, 0.8314, 0.5312], ["C", "2i", 0.137, 0.6633, 0.0414], ["C", "2i", 0.1959, 0.4954, 0.1089], ["C", "2i", 0.2097, 0.0355, 0.5974], ["C", "2i", 0.4026, 0.4786, 0.2162], ["H", "2i", 0.0958, 0.2016, 0.1148], ["H", "2i", 0.1541, 0.3294, 0.592], ["H", "2i", 0.2565, 0.06, 0.758], ["H", "2i", 0.3514, 0.0398, 0.5276], ["H", "2i", 0.4372, 0.6896, 0.6523], ["O", "2i", 0.2079, 0.6886, 0.5586], ["O", "2i", 0.4155, 0.3161, 0.287], ["O", "2i", 0.4534, 0.4004, 0.7662], ["N", "2i", 0.0848, 0.1911, 0.553], ["Cl", "2i", 0.2907, 0.8801, 0.0924]], "relaxed_in": "r²SCAN+rVV10", "starting_structure": "a measured one from the Crystallography Open Database"}, "ground_state": {"method": "r²SCAN+rVV10", "program": "dft", "energy_above_hull_meV_per_atom": 216, "band_gap_eV": 3.09, "magnetic_order": "none"}, "notes_on_the_results": {"notes": ["With 2% less and more volume (steps of 0.02 in ln V), and the shape and atoms relaxed, the pressure changes by +0.41 and −0.34 GPa, which is a bulk modulus of 18.6 GPa. Each 1% of volume changes a by 0.23%, b by 0.29% and c by 0.48%, and the angles too.", "The r²SCAN+rVV10 gap changes by −27 meV when squeezed and by +25 meV when stretched, so dE/d ln V is 1.32 eV and dE/dP is −70.9 meV per GPa.", "The gap stays direct, so the least direct gap has nearly the same slope."]}, "run_times": {"this_property": ["r²SCAN+rVV10 relaxation in a fixed cell, 11 runs (32 atoms, 144 k-points): from 18 s (1 step) to 1.7 min (9 steps) on 16 vCPUs (Intel Xeon), summing to 9.8 min.", "r²SCAN+rVV10 single point with band energies, 3 runs (32 atoms, 36 k-points): from 9 s (bands at 68 k-points) to 13 s (bands at 82 k-points) on 16 vCPUs (Intel Xeon), summing to 34 s.", "Together these used 2.8 vCPU-hours."]}}